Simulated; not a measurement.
{"formula": "Zr4Ge2CN", "space_group": "P-3m1", "property": "orbital make-up of the electronic states", "method": {"name": "r²SCAN, with Löwdin's projections of the states", "program": "our DFT code", "known_error": "In our tests on 61 crystals, our DFT code and VASP agreed within 0.05 eV on a centre and 1 point on a share nine times in ten, but another choice of orbitals often changes a share by 10 to 60% of itself, and typically moves a centre by 0.1 eV, or by 0.3 for an early metal's d and 0.7 for a metal's p."}, "notes": ["Our DFT code projects the states on free atoms' orbitals, made orthogonal by Löwdin's method, and our own script averages over energy, so counts and shares are approximate.", "A shell's centre is the mean energy of the middle 80% of its filled states, over all its element's atoms, and its marks are the means around their 10% and 90% points. Its count includes its share of the bonds, so a formally empty shell has one too.", "What a shell has below the lowest energy that is counted, as in the 2s bands of N, O and F, is left out, so its count can be short.", "Energies are from the Fermi level, and states are counted down to −12 eV, or −17 for Ge 4s. A shell may have gaps between its marks, so its centre is a mean and needn't be a level. Weight in a distant band can pull a mark far out, and the centre too.", "Densities of states are of both spins, and are converged to about 5%, except beside narrow peaks and in dips. Those at the Fermi level are averaged over about 0.1 eV, so beside a steep edge they take in its tail.", "The rest of the states lies in shells that aren't named, such as most elements' outer s, or in no orbital, as between the atoms. Most metals' empty p shells aren't projected on, so their neighbours' counts and shares take in part of that weight."], "structure": {"cell": {"a": 3.313, "c": 13.629}, "sites": [["Zr", "2d", "1/3", "2/3", 0.0943], ["Zr", "2d", "1/3", "2/3", 0.4085], ["Ge", "2d", "1/3", "2/3", 0.7482], ["C", "1a", 0, 0, 0], ["N", "1b", 0, 0, 0.5]], "relaxed_in": "r²SCAN", "starting_structure": "a calculated one from the Open Quantum Materials Database"}, "values": {"filled_shells": {"Zr 4d": {"electrons_per_atom": 2.9, "centre_eV": -2.97, "lower_mark_eV": -7.3, "upper_mark_eV": -0.5}, "Ge 4s": {"electrons_per_atom": 1.5, "centre_eV": -8.75, "lower_mark_eV": -10.3, "upper_mark_eV": -5.5}, "Ge 4p": {"electrons_per_atom": 2.8, "centre_eV": -2.86, "lower_mark_eV": -5.7, "upper_mark_eV": -1.2}, "C 2p": {"electrons_per_atom": 3.3, "centre_eV": -3.32, "lower_mark_eV": -4.6, "upper_mark_eV": -2.4}, "N 2p": {"electrons_per_atom": 4.0, "centre_eV": -5.44, "lower_mark_eV": -6.2, "upper_mark_eV": -4.3}}, "states_at_the_fermi_level_per_eV_per_atom": 0.39, "mean_states_per_eV_per_atom_in_ranges_from_the_fermi_level": {"−1.5 to 0 eV": 0.32, "−0.3 to 0 eV": 0.37, "0 to 0.3 eV": 0.39, "0 to 1.5 eV": 0.49}, "shares_at_the_fermi_level_percent": {"Zr 4d": 70, "Ge 4p": 20, "N 2p": 2, "C 2p": 2, "Ge 4s": 1, "the rest": 4}, "states_at_the_fermi_level_per_eV_per_atom_of_its_element": {"Zr 4d": 0.54, "Ge 4s": 0.02, "Ge 4p": 0.31, "C 2p": 0.06, "N 2p": 0.072}}, "ground_state": {"method": "r²SCAN", "program": "our DFT code", "energy_above_hull_meV_per_atom": 115, "magnetic_order": "none"}, "notes_on_the_results": {"notes": ["Within 1.5 eV of the Fermi level the density of states, per eV and atom and averaged over about 0.1 eV, is highest (0.69) at +1.40 eV. Within 1.5 eV of the Fermi level it is lowest (0.23) at −1.05 eV."]}, "run_times": {"this_property": ["Our DFT code, r²SCAN single point with density of states (8 atoms, 432 k-points, 2,645-point k-mesh for the density of states): 6 s on 16 vCPUs (AMD EPYC)."]}}